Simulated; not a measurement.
{"formula": "Na6HgBr6Cl2", "space_group": "Fm-3m", "property": "refractive index and optical absorption", "method": {"name": "r²SCAN+rVV10 by independent particles, moved to HSE06's gap, without excitons, local fields, phonons or spin–orbit coupling", "program": "dft", "known_error": "In our tests on 54 crystals with direct gaps over 1.2 eV, it missed the refractive index measured below the gap by 3% on average, while Abbe numbers were about a quarter too high, and absorption near the edge was often only half the measured."}, "notes": ["If p, d or f levels of Hg form a band edge, spin–orbit coupling mixes them, which can brighten a weak or forbidden transition, though not one that parity forbids.", "The onsets share the error of HSE06's gap. In our tests on 150 semiconductors to which it gave 1 to 4 eV, HSE06 missed the measured gap by 0.3 eV on average, and was up to about 1 eV too narrow in ionic ones.", "The remaining notes are on the crystal's structure and ground state.", "The gap of a halide in r²SCAN+rVV10 is typically 25 to 35% too narrow, by our tests."], "structure": {"cell": {"a": 11.578}, "sites": [["Na", "24d", 0, 0.25, 0.25], ["Hg", "4a", 0, 0, 0], ["Br", "24e", 0.2447, 0, 0], ["Cl", "8c", 0.25, 0.25, 0.25]], "relaxed_in": "r²SCAN+rVV10", "starting_structure": "a calculated one, made by putting other elements into a structure from the Materials Project or the Crystallography Open Database and relaxing it with the learned potential PET-OMat"}, "values": {"refractive_index_at_long_wavelengths": 1.78, "electronic_permittivity": 3.16, "refractive_index_at_589_nm": 1.82, "abbe_number": 22, "onset_of_direct_absorption_at_1_per_μm_eV": 3.7, "onset_above_band_gap_eV": 0.62, "onset_of_direct_absorption_at_10_per_μm_eV": 4.27, "direct_absorption_at_589_nm_per_μm": 0, "efficiency_of_an_ideal_solar_cell_0.5_μm_thick_by_direct_absorption_percent": 0.7}, "ground_state": {"method": "r²SCAN+rVV10", "program": "dft", "energy_above_hull_meV_per_atom": 15, "magnetic_order": "none"}, "notes_on_the_results": {"notes": ["Every transition is moved up by 0.71 eV, which makes the least direct gap 3.09 eV, as in HSE06. That is also its band gap.", "The transition across r²SCAN+rVV10's least direct gap, at Γ, is forbidden or nearly so: its Kane energy 2|p|²/m is under 0.01 eV. The first transition at that point whose mean Kane energy is 1 eV or more lies 0.62 eV higher.", "Direct absorption that is under 1 per μm, but can still matter in a thick piece, begins at the least direct gap of 3.09 eV.", "Up to 10 eV, the mean ε₂, smoothed by 0.1 eV, has peaks of 1.8 at 5.0 eV and 1.7 at 6.2 eV.", "Sunlight (AM1.5G) offers 1.4 mA/cm² above the band gap of 3.09 eV, of which a film 500 nm thick on a mirror, with no reflection at its front, absorbs 0.3. With only the radiative loss of a perfect absorber with that gap, a film's efficiency would be 0.7%."]}, "run_times": {"this_property": ["HSE06 single point with band energies (15 atoms, 3×3×3 k-mesh, bands at 3 k-points): 26 s on 16 vCPUs (Intel Xeon).", "r²SCAN+rVV10 single point with independent-particle optics (15 atoms, 4×4×4 k-mesh, 136 bands, k·p interpolation between the k-points): 98 s on 4 vCPUs (Intel Xeon).", "r²SCAN+rVV10 single point with independent-particle optics (15 atoms, 4×4×4 k-mesh, 1 k-point for the optics, 27 empty bands): 38 s on 4 vCPUs (Intel Xeon).", "Together these used 16 vCPU-minutes."]}}